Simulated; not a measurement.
{"formula": "Si", "space_group": "I-43m", "property": "electronic permittivity and Born charges", "method": {"name": "HSE06 perturbation theory, with the ions held, on the structure from r²SCAN", "program": "dft", "known_error": "In our tests of HSE06 on 19 crystals without moments, the electronic permittivity was typically 2% from the measured one, and at worst 35% too low."}, "notes": ["The indices and the reflectance, at normal incidence, hold well below the gap and above the vibrations, and the polarisability is by Clausius and Mossotti's relation.", "Tensors have x along a and y in the plane of a and b, and a Born tensor is that of the atom at its site's listed position, with a row for each direction of the field. An element's sites are numbered in the structure's order.", "The structure's stability wasn't tested in HSE06.", "The remaining notes are on the crystal's structure and ground state.", "The gap in r²SCAN is typically 20 to 30% too narrow, by our tests."], "caution": "Some of these results are doubtful; see the notes after them.", "values": {"electronic_permittivity": 10.2, "refractive_index": 3.2, "principal_refractive_indices": [3.201, 3.201, 3.201], "birefringence": 0.0, "reflectance_below_the_gap": 0.275, "electronic_polarisability_Å3_per_formula_unit": 3.99, "electronic_permittivity_tensor": [[10.2, 0, 0], [0, 10.2, 0], [0, 0, 10.2]], "born_charges_e": [{"site": "Si1", "mean": -0.13}, {"site": "Si2", "mean": 0.07, "tensor": [[0.07, 0.01, 0.01], [0.01, 0.07, 0.01], [0.01, 0.01, 0.07]]}, {"site": "Si3", "mean": -0.17, "tensor": [[0.53, 0, 0], [0, -0.52, 0.14], [0, -0.14, -0.52]]}, {"site": "Si4", "mean": 0.07, "tensor": [[-0.1, 0.03, 0.02], [0.03, -0.1, 0.02], [-0.25, -0.25, 0.41]]}]}, "measured": ["Measured on Si (cubic, Fd-3m): electronic permittivity 11.7.", "Measured on Si (Fd-3m): electronic permittivity 11.695 (intrinsic, long-wavelength limit of measured n squared, free-carrier contribution excluded, refractive index extrapolation).", "Measured on Si (Fd-3m): electronic permittivity 11.83 (at 3542 nm, at 0.35 eV, below the gap).", "Measured on Si (Fd-3m): refractive index 3.42 (at 4000 nm).", "Measured on Si (Fd-3m): refractive index 3.4179 (at 10000 nm, 300 K)."], "structure": {"cell": {"a": 10.061}, "sites": [["Si", "2a", 0, 0, 0], ["Si", "8c", 0.1357, 0.1357, 0.1357], ["Si", "12d", 0.25, 0.5, 0], ["Si", "24g", 0.0847, 0.0847, 0.3567]], "relaxed_in": "r²SCAN", "starting_structure": "a calculated one from the Alexandria database"}, "ground_state": {"method": "r²SCAN", "program": "dft", "energy_above_hull_meV_per_atom": 108, "magnetic_order": "none"}, "notes_on_the_results": {"notes": ["Where the gap without exact exchange is narrow or closed, as it is here, HSE06's electronic permittivity can be far off.", "The remaining notes are on the crystal's structure and ground state.", "Another structure of this formula, a measured one (COD 4104917) in space group Fd-3m, lies 108 meV per atom below the crystal."]}, "run_times": {"this_property": ["HSE06 single point (23 atoms, 2×2×2 k-mesh): 12 s on 16 vCPUs (Intel Xeon).", "HSE06 DFPT permittivity and Born charges with their ground state (23 atoms, 2×2×2 k-mesh, 4×4×4 k-mesh for the field's response in a reduced basis, 6×6×6 k-mesh for the sum of the electric susceptibility, 2×2×2 k-mesh for the exact exchange in that response): 21 min on 32 vCPUs (Intel Xeon).", "Together these used 11 vCPU-hours."]}}